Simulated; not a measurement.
{"formula": "Ti2Ni5Pt", "space_group": "Pbam", "property": "orbital make-up of the electronic states", "method": {"name": "r²SCAN, with Löwdin's projections of the states", "program": "our DFT code", "known_error": "In our tests on 61 crystals, our DFT code and VASP agreed within 0.05 eV on a centre and 1 point on a share nine times in ten, but another choice of orbitals often changes a share by 10 to 60% of itself, and typically moves a centre by 0.1 eV, or by 0.3 for an early metal's d and 0.7 for a metal's p."}, "notes": ["Our DFT code projects the states on free atoms' orbitals, made orthogonal by Löwdin's method, and our own script averages over energy, so counts and shares are approximate.", "A shell's centre is the mean energy of the middle 80% of its filled states, over all its element's atoms, and its marks are the means around their 10% and 90% points. Its count includes its share of the bonds, so a formally empty shell has one too.", "Energies are from the Fermi level, and states are counted down to −12 eV, or −17 for Ti 3d. A shell may have gaps between its marks, so its centre is a mean and needn't be a level. Weight in a distant band can pull a mark far out, and the centre too.", "Densities of states are of both spins, and are converged to about 5%, except beside narrow peaks and in dips. Those at the Fermi level are averaged over about 0.1 eV, so beside a steep edge they take in its tail.", "The rest of the states lies in shells that aren't named, such as most elements' outer s, or in no orbital, as between the atoms. Most metals' empty p shells aren't projected on, so their neighbours' counts and shares take in part of that weight.", "These states are calculated without spin–orbit coupling, which would split Pt 5d."], "values": {"filled_shells": {"Ti 3d": {"electrons_per_atom": 2.9, "centre_eV": -3.42, "lower_mark_eV": -5.8, "upper_mark_eV": -1.5}, "Ni 3d": {"electrons_per_atom": 8.8, "centre_eV": -2.64, "lower_mark_eV": -4.4, "upper_mark_eV": -1.3}, "Pt 5d": {"electrons_per_atom": 8.9, "centre_eV": -4.93, "lower_mark_eV": -6.3, "upper_mark_eV": -2.1}}, "states_at_the_fermi_level_per_eV_per_atom": 0.18, "mean_states_per_eV_per_atom_in_ranges_from_the_fermi_level": {"−1.5 to 0 eV": 0.59, "−0.3 to 0 eV": 0.074, "0 to 0.3 eV": 0.96, "0 to 1.5 eV": 1.31}, "shares_at_the_fermi_level_percent": {"Ti 3d": 43, "Ni 3d": 30, "Pt 5d": 2, "the rest": 26}, "states_at_the_fermi_level_per_eV_per_atom_of_its_element": {"Ti 3d": 0.31, "Ni 3d": 0.086, "Pt 5d": 0.028}}, "structure": {"cell": {"a": 5.164, "b": 10.313, "c": 3.621}, "sites": [["Ti", "4g", 0.239, 0.1307, 0], ["Ni", "2b", 0, 0, 0.5], ["Ni", "4g", 0.2432, 0.8712, 0], ["Ni", "4h", 0.0017, 0.2482, 0.5], ["Pt", "2d", 0, 0.5, 0.5]], "relaxed_in": "r²SCAN", "starting_structure": "a calculated one from the Alexandria database"}, "ground_state": {"method": "r²SCAN", "program": "our DFT code", "energy_above_hull_meV_per_atom": 13, "magnetic_order": "none"}, "notes_on_the_results": {"notes": ["Within 1.5 eV of the Fermi level the density of states, per eV and atom and averaged over about 0.1 eV, is highest (2.34) at +0.45 eV. It stays above half of that from +0.18 to +1.03 eV. Within 1.5 eV of the Fermi level it is lowest (0.046) at −0.40 eV."]}, "run_times": {"this_property": ["Our DFT code, r²SCAN single point with density of states (16 atoms, 280 k-points, 1,638-point k-mesh for the density of states): 39 s on 16 vCPUs (AMD EPYC)."]}}